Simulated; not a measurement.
{"formula": "ZnTi(BO3)2", "space_group": "P2_1/c", "property": "point defect", "of": {"defect": "N on O's site", "site": ["O", "4e", 0.4766, 0.5385, 0.7628]}, "method": {"name": "DD-RSH-CAM supercell at one k-point, with the atoms held where r²SCAN left them after a search in PBEsol, and corrected for its size", "program": "VASP 6.6.1, with our DFT code for the band gap and the permittivities, and pydefect 0.10.1 for the correction", "known_error": "Four deep acceptors' levels were 0.4 to 1.2 eV deeper than measured."}, "notes": ["VASP then ran DD-RSH-CAM on three of the defect's structures and on the perfect cell, with the atoms held. Those are the states that were stable in r²SCAN or might become so, and the hybrid hasn't tested any other charge. The valence-band top is the perfect cell's highest level, moved by r²SCAN's step from its k-point to the true top, and the gap of 6.0 eV is DD-RSH-CAM's by our DFT code. DD-RSH-CAM's share of exact exchange falls from 100% at short range to 23% at long range, which is the inverse of the crystal's electronic permittivity, and is half way between at 0.3 Å. Where a band edge is made of d levels whose shell isn't full, DD-RSH-CAM's gap can be far too wide: by 1 to 3 eV in the monoxides from MnO to NiO (Liu et al., 2020, J. Phys.: Condens. Matter 32, 015502). In our tests it is 0.7 eV too wide in TiO₂, whose shell is empty, and in LiCoO₂, whose cobalt has no moment, it is 6.5 eV where HSE06 gives 4.2.", "Each charge's spin was chosen at a k-point that splits degenerate levels, and in PBEsol unless another came close there, so a higher one may be the true one. Only the nearest neighbours are listed, so longer bonds may be left out.", "The remaining notes are on the crystal's structure and ground state.", "In a wide-gap oxide of Ti, V, Nb, Ta, Mo or W, the gap in r²SCAN is typically 0 to 15% below the measured edge of absorption, by our tests."], "caution": "Some of these results are doubtful; see the notes after them.", "values": {"host_band_gap_eV": 5.96, "stable_charges": [1, 0, -1], "transition_levels": [{"charges": "+1/0", "above_valence_band_eV": 2.12, "below_conduction_band_eV": 3.83}, {"charges": "0/-1", "above_valence_band_eV": 3.17, "below_conduction_band_eV": 2.79}]}, "structure": {"cell": {"a": 4.433, "b": 5.65, "c": 8.614, "beta": 119.54}, "sites": [["Zn", "2a", 0, 0, 0], ["Ti", "2d", 0.5, 0, 0.5], ["B", "4e", 0.2483, 0.1294, 0.7472], ["O", "4e", 0.0642, 0.6735, 0.904], ["O", "4e", 0.2742, 0.1959, 0.9081], ["O", "4e", 0.4766, 0.5385, 0.7628]], "relaxed_in": "r²SCAN", "starting_structure": "a calculated one from the Open Quantum Materials Database"}, "ground_state": {"method": "r²SCAN", "program": "our DFT code", "energy_above_hull_meV_per_atom": 72, "magnetic_order": "none"}, "notes_on_the_results": {"notes": ["Charges from +1 to −1 were calculated, in a supercell of 120 atoms whose images lie 10.5 Å apart. There, at one mean-value k-point, away from Γ, VASP relaxed 14 defect structures with PBEsol, and then, with r²SCAN, the best at each charge that the defect held. A relaxation stops, often at its first step in the second functional, once it is predicted to gain under 4 meV more in the first or 8 meV in the second, and that gain is counted. One that runs out of steps may have up to 50 meV left. The size correction (after Kumagai and Oba) uses a static permittivity of 17 to 26 by axis. Of three sites it is on the one that is lowest at a charge of −1, by 0.01 and 0.14 eV in PBEsol. Its other charges were started only there, and on another site its levels may differ.", "As the Fermi level rises through the gap, the defect's charge goes from +1 to 0, then −1. (+1/0) lies 2.12 eV above the valence-band top and 3.83 eV below the conduction-band bottom. (0/−1) lies 3.17 eV above the valence-band top and 2.79 eV below the conduction-band bottom.", "Counting from the valence-band top, the study from r²SCAN's energies, in HSE06's gap of 4.4 eV, has (+1/0) at 1.29 eV; (0/−1) at 2.06 eV. That puts (+1/0) 3.10 eV and (0/−1) 2.32 eV below HSE06's conduction-band bottom.", "At a charge of −1, it has 2 B at 1.44 to 1.63 Å and 1 Ti at 2.00 Å, where O had 1 B at 1.36 Å and 1 Ti at 2.01 Å, and lies 0.4 Å off the site. At a charge of 0, with one unpaired electron and 76% of the atoms' spin on one N, it has 1 B at 1.47 Å, 1 Ti at 2.06 Å and 1 Zn at 2.09 Å, where O had 1 B at 1.36 Å, 1 Ti at 2.01 Å and 1 Zn at 2.22 Å. At a charge of +1, with two unpaired electrons and 75% of the atoms' spin on one N, it has 1 B at 1.48 Å and 1 Ti at 2.19 Å, where O had 1 B at 1.36 Å and 1 Ti at 2.01 Å.", "At a charge of +1, DD-RSH-CAM leaves a force of 1.3 eV/Å, net of any in the perfect cell, on an atom, so that state might gain up to some tenths of an eV by relaxing."]}, "run_times": {"this_property": ["Our DFT code, r²SCAN DFPT permittivity and Born charges with their ground state (20 atoms, 48 k-points, further k-points of its own for the field's response): 12 s on 16 vCPUs (Intel Xeon).", "Our DFT code, RPA@r²SCAN dielectric matrix at one q-point with its ground state (20 atoms, 4 k-points, 783 empty bands, 150 eV screening cutoff): 29 s on 16 vCPUs (Intel Xeon).", "Our DFT code, DD-RSH-CAM single point (20 atoms, 36 k-points): 38 s on 16 vCPUs (Intel Xeon).", "Our DFT code, DD-RSH-CAM's screened stand-in single point with band energies (20 atoms, 36 k-points, bands at 5 k-points): 97 s on 16 vCPUs (Intel Xeon).", "Our DFT code, r²SCAN single point (20 atoms, 48 k-points): 5 s on 4 vCPUs (AMD EPYC).", "Our DFT code, HSE06 single point with band energies (20 atoms, 36 k-points, bands at 5 k-points): 2.6 min on 16 vCPUs (Intel Xeon).", "Our DFT code, r²SCAN single point with band energies (20 atoms, 96 k-points, bands at 4 k-points): 15 s on 4 vCPUs (Intel Xeon).", "Our DFT code, r²SCAN DFPT Γ-point phonons, permittivity and Born charges with their ground state (20 atoms, 48 k-points, further k-points of its own for the field's response): 46 s on 16 vCPUs (Intel Xeon).", "pydefect, finite-size charge corrections, 14 runs: 2 to 3 s each on 4 vCPUs (AMD EPYC), summing to 33 s.", "Its runs, timed or not, include those on the perfect crystal, and the semilocal search for the defect's structures."]}}